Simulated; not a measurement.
{"formula": "ZnGa2Al3", "space_group": "P-1", "property": "Bader charges", "method": {"name": "r²SCAN, with Bader's analysis of the density", "program": "our DFT code", "known_error": "In our tests on over 100 crystals, our DFT code's and VASP's mean charges of an element differed by 0.01 e in the median, and by about 0.3 e at most, in perchlorates, where our DFT code's match a calculation with all the electrons."}, "notes": ["Sites are numbered by element in the order of the structure's list, and are given only where an element's atoms differ by 0.05 e or more.", "A Bader charge is not an oxidation state: in a salt it's usually smaller, and in an alloy it also counts how the atoms share the space.", "Our own script averages the atoms' charges, and gives any maximum of the density on a bond between two like atoms of a non-metal or metalloid to those atoms.", "Electrons between the atoms, as in an electride, count as an atom's unless the density has a maximum there."], "structure": {"cell": {"a": 4.927, "b": 6.302, "c": 13.033, "alpha": 85.12, "beta": 83.58, "gamma": 74.53}, "sites": [["Zn", "2i", 0.0366, 0.0215, 0.104], ["Zn", "2i", 0.1306, 0.0633, 0.3078], ["Ga", "2i", 0.2026, 0.108, 0.5199], ["Ga", "2i", 0.3764, 0.1915, 0.934], ["Ga", "2i", 0.4566, 0.238, 0.1428], ["Ga", "2i", 0.4532, 0.7209, 0.6486], ["Al", "2i", 0.0374, 0.5215, 0.6054], ["Al", "2i", 0.119, 0.5627, 0.8127], ["Al", "2i", 0.2008, 0.6118, 0.0208], ["Al", "2i", 0.2873, 0.656, 0.2299], ["Al", "2i", 0.291, 0.1409, 0.7277], ["Al", "2i", 0.3762, 0.6916, 0.4378]], "relaxed_in": "r²SCAN", "starting_structure": "a calculated one from the Alexandria database"}, "values": {"mean_charges_e": {"Zn": -0.26, "Ga": -0.49, "Al": 0.41}, "charges_of_unlike_sites_e": {"Zn1": -0.23, "Zn2": -0.29, "Ga1": -0.5, "Ga2": -0.47, "Ga3": -0.45, "Ga4": -0.54, "Al1": 0.37, "Al2": 0.42, "Al3": 0.48, "Al4": 0.36, "Al5": 0.43, "Al6": 0.43}, "mean_basin_volumes_Å3": {"Zn": 16.2, "Ga": 18.7, "Al": 14.4}}, "ground_state": {"method": "r²SCAN", "program": "our DFT code", "energy_above_hull_meV_per_atom": 76, "magnetic_order": "none"}, "run_times": {"this_property": ["Our DFT code, r²SCAN single point with Bader charges (24 atoms, 240 k-points): 1.7 min on 16 vCPUs (Intel Xeon)."]}}